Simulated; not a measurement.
{"formula": "RbLiTeO3·2H2O", "space_group": "P1", "property": "refractive index and optical absorption", "method": {"name": "r²SCAN by independent particles, moved to HSE06's gap, without excitons, local fields, phonons or spin–orbit coupling", "program": "dft", "known_error": "In our tests on 54 crystals with direct gaps over 1.2 eV, it missed the refractive index measured below the gap by 3% on average, while Abbe numbers were about a quarter too high, and absorption near the edge was often only half the measured."}, "notes": ["If p, d or f levels of Te form a band edge, spin–orbit coupling mixes them, which can brighten a weak or forbidden transition, though not one that parity forbids, and can shrink the spread between polarisations.", "Coordinates of k are in the reciprocal axes of the conventional cell.", "The remaining notes are on the crystal's structure and ground state.", "The gap in r²SCAN is typically 20 to 30% too narrow, by our tests."], "structure": {"cell": {"a": 4.532, "b": 6.042, "c": 6.436, "alpha": 70.32, "beta": 75.23, "gamma": 89.33}, "sites": [["Rb", "1a", 0, 0, 0], ["Li", "1a", 0.312, 0.1959, 0.4127], ["H", "1a", 0.3722, 0.4407, 0.0209], ["H", "1a", 0.7244, 0.4408, 0.0173], ["H", "1a", 0.727, 0.237, 0.5967], ["H", "1a", 0.7519, -0.0027, 0.5705], ["Te", "1a", 0.2676, 0.6337, 0.5818], ["O", "1a", 0.053, 0.4012, 0.5375], ["O", "1a", 0.08, 0.9049, 0.4554], ["O", "1a", 0.0931, 0.5691, 0.8944], ["O", "1a", 0.5242, 0.3474, 0.0928], ["O", "1a", 0.5922, 0.0979, 0.6191]], "relaxed_in": "r²SCAN", "starting_structure": "a calculated one from the Alexandria database"}, "values": {"refractive_index_at_long_wavelengths": 1.63, "electronic_permittivity": 2.65, "refractive_index_at_589_nm": 1.65, "refractive_index_at_589_nm_by_polarisation": {"at 24° from a": 1.61, "at 12° from c": 1.67, "nearly perpendicular to the ac plane": 1.69}, "birefringence_at_long_wavelengths": 0.073, "birefringence_at_589_nm": 0.081, "abbe_number": 37, "onset_of_direct_absorption_at_1_per_μm_eV": 5.63, "onset_above_band_gap_eV": 0.41, "onset_of_direct_absorption_at_10_per_μm_eV": 5.67, "direct_absorption_at_589_nm_per_μm": 0, "efficiency_of_an_ideal_solar_cell_0.5_μm_thick_by_direct_absorption_percent": 0.0}, "ground_state": {"method": "r²SCAN", "program": "dft", "energy_above_hull_meV_per_atom": 6, "magnetic_order": "none"}, "notes_on_the_results": {"notes": ["Every transition is moved up by 0.90 eV, which makes the least direct gap 5.63 eV, as in HSE06. The band gap in HSE06 is 5.21 eV, and without phonons nothing is absorbed between the two.", "The transition across r²SCAN's least direct gap, at a point near k = (−0.44, 0.02, 0.23), is weak: its Kane energy 2|p|²/m is 0.73 eV, as a mean over polarisations. The first transition at that point whose mean Kane energy is 1 eV or more lies 0.96 eV higher. But absorption is strong just above that gap, so the transition across the least direct gap doesn't describe the edge.", "Some polarisation reaches 1 per μm at 5.63 eV, and at 5.76 eV all of them do, a spread of 0.13 eV. The first polarisation lies at 27° from c and the last at 43° from b, 87° apart.", "Up to 13 eV, the mean ε₂, smoothed by 0.1 eV, has 5 peaks, of which the lowest in energy and the most prominent are 2.0 at 6.0 eV, 2.9 at 6.6 eV, 1.9 at 7.3 eV and 2.7 at 9.3 eV.", "The onsets share the error of HSE06's gap. In our tests on crystals other than halides to which it gave 4 to 6 eV, HSE06 missed 14 measured band gaps by 0.4 eV on average, nearly always too narrow, and 28 edges of absorption by as much, either way."]}, "run_times": {"this_property": ["HSE06 single point with band energies (12 atoms, 36 k-points, bands at 8 k-points): 19 s on 16 vCPUs (Intel Xeon).", "r²SCAN single point with independent-particle optics (12 atoms, 96 k-points, 48-point k-mesh for the optics, 67 bands, k·p interpolation between the k-points): 75 s on 4 vCPUs (Intel Xeon).", "r²SCAN single point with independent-particle optics (12 atoms, 96 k-points, 1 k-point for the optics, 23 empty bands): 40 s on 4 vCPUs (Intel Xeon).", "Together these used 13 vCPU-minutes."]}}